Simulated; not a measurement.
{"compound": "In2(C4H10N2O2)(iPr)4", "formula": "C16H38In2N2O2", "g_per_mol": 520.1, "ligands_with_charges_guessed_from_their_bond_lengths": {"C4H10N2O2": "CN([O-])CCN(C)[O-], bound by 2 N and 2 O to 2 metal atoms in the start", "iPr": "C[CH-]C, bound by 1 C in the start"}, "crystal": "This packing is hypothetical. The start is the measured structure of Ga2(C4H10N2O2)(iPr)4 (at 163 K, Bösing et al., 2008, doi:10.1039/b718268f; COD 7003669), with its Ga replaced by In. A real crystal of the compound, if there is one, may pack or join in another way, which would probably make it less volatile. As it's used here, it's in P-1 and is made of molecules, with 2 C16H38In2N2O2 in a primitive cell.", "method": "Plane-wave PAW DFT in VASP 6.6.1, at 520 eV, without spin–orbit coupling. rev-vdW-DF2 relaxed the crystal, with its cell and in its starting symmetry unless a mode at Γ proved clearly unstable, and the free molecule. r²SCAN-D4, r²SCAN+rVV10 and, in all but the dearest crystals, PBE0-D4 are single points on those structures. The compound is taken to stay this crystal and to evaporate whole: melting, other crystal forms, the loss of a ligand and decomposition weren't calculated, so a value doesn't show that it can be sublimed. Each molecule is in a cube that keeps it over 9 Å from its images, with a dipole correction. The crystal's k-mesh is 2×2×2 for its energies, in a primitive cell of 9.8×10.1×13.0 Å, and repeats over at least 10.5 Å for its relaxation. PBE0's exact exchange is cut off at 7 Å in both phases. No larger or smaller molecule was tried in the vapour. Its vibrations weren't calculated, so it has no vapour pressure, and the crystal's stability is untested.", "known_errors": ["In a check against measurements, rev-vdW-DF2 met our marks for enthalpies and temperatures, but missed our mark for changes between like compounds. They're mostly halides, carbonyls, cyclopentadienyls and β-diketonates, with no amide or alkoxide. Some vibrations, single points and gases' shapes were redone after its first scores.", "On 69 measured crystals the enthalpy's mean error was 13% in rev-vdW-DF2, 13% in r²SCAN-D4, 19% in r²SCAN+rVV10 and 11% in PBE0-D4, with biases of +8%, +3%, +17% and +3%. Part of that is the measurements', as two of one compound differ by 13% on average, in the 39 that have several. In rev-vdW-DF2 the change between 92 like pairs was off by 14 kJ/mol (81% of its mean size), with the right sign in 40 of the 53 changes of 10 kJ/mol or more.", "On 29, the kelvins at which a measured pressure is reached were off by 8%, 12%, 8% and 12%, in that order of methods, and the pressures by a mean 1.0, 1.6, 1.0 and 1.7 powers of ten. For the 16 metal-organics, hypothetical packings included, log10 of the calculated pressure over the measured one averaged +1.2, +1.9, +0.1 and +2.4, and 9 M(acac)3's entropies of sublimation were 12 to 20% too high, which r²SCAN+rVV10's high enthalpies offset.", "Hypothetical packings were off by 24% in 25 enthalpies and 15% in 6 temperatures, in rev-vdW-DF2. The worst temperature, ZrBr4's, was off by -44%.", "A second DFT program, our DFT code, repeated 44 early crystals' static energies on the same structures. It differed by a mean 1.5% in r²SCAN+rVV10, but was always lower in rev-vdW-DF2: by 4 to 7% for compounds with carbon, and by up to 18% for halides.", "In small crystals, 680 eV (six tested) or finer grids (five) moved the static energies by 0.6% at most. Another 3 Å on the least vacuum and the mesh's least repeat (eleven) moved them by up to 0.3%, or 2% in SbI3. A larger cell for the vibrations moved six crystals' entropies by up to 1.6%, and their lowest optical modes by up to 7%, but in 39 whose first cell had forces of over 0.04 eV/Å it moved the entropy by up to 6%, and in 17 of those a low mode by 10 to 58%. ", "For a random 30 early molecules of over 35 atoms, a longer search of the gas's shapes, from another seed, gained at most 0.6 kJ/mol (0.3% of the static energy). "], "spin": {"net_unpaired_electrons": "0", "about": "No other spin of the crystal's own molecule was calculated."}, "sublimation": [{"change": "In2(C4H10N2O2)(iPr)4, crystal → In2(C4H10N2O2)(iPr)4, gas", "static_energy_kJ_per_mol": {"rev-vdW-DF2": 133.8, "r²SCAN-D4": 121.2, "r²SCAN+rVV10": 138.3, "PBE0-D4": 119.5, "range": "18.8 kJ/mol, 15% of their mean size"}, "enthalpy_at_298_K_kJ_per_mol_guessed_as_2RT_less": {"rev-vdW-DF2": 128.9, "r²SCAN-D4": 116.3, "r²SCAN+rVV10": 133.4, "PBE0-D4": 114.6, "range": "18.8 kJ/mol, 15% of their mean size"}}], "parts_of_the_first_static_energy_kJ_per_mol": {"parting_the_rigid_molecules_in_rev-vdW-DF2": 138.1, "their_relaxing_in_the_gas_in_rev-vdW-DF2": -4.3, "the_D4_term_of_r²SCAN-D4": 78.6, "the_D4_term_of_PBE0-D4": 126.3}, "in_rev-vdW-DF2": {"mean_bonds_Å": {"relaxed_crystal": {"In–O": 2.166, "In–C": 2.205, "In–N": 2.323}, "gas": {"In–O": 2.162, "In–C": 2.203, "In–N": 2.338}}, "crystal": {"density_g_per_cm3": 1.56, "short_contacts_between_molecules_Å": {"O···H": 2.35, "H···H": 2.17, "C···H": 2.78}, "space_group": "P-1", "hall_symbol": "-P 1", "cell_Å_and_degrees": [9.755, 10.082, 12.956, 102.507, 107.977, 105.082], "fractional_sites": "In 0.9051 0.8585 0.6831; In 0.6623 0.6000 0.8148; O 0.7297 0.6433 0.6065; O 0.8733 0.7870 0.8966; N 0.9888 0.7956 0.8482; N 0.7418 0.5384 0.6656; C 0.6484 0.9904 0.6166; C 0.8930 0.1611 0.7850; C 0.2258 0.9994 0.6718; C 0.0457 0.7803 0.4990; C 0.5730 0.2989 0.8572; C 0.7268 0.5174 0.0357; C 0.3199 0.5563 0.6867; C 0.4749 0.8011 0.8432; C 0.1314 0.9076 0.9379; C 0.6378 0.3961 0.5800; C 0.0123 0.6545 0.8229; C 0.9024 0.5406 0.7064; C 0.7826 0.0043 0.7225; C 0.0973 0.8515 0.6279; C 0.7015 0.4477 0.9110; C 0.4755 0.6805 0.7487; H 0.5668 0.8779 0.5734; H 0.6878 0.0269 0.5528; H 0.5824 0.0581 0.6399; H 0.8305 0.2334 0.8068; H 0.9509 0.2040 0.7319; H 0.9828 0.1723 0.8663; H 0.3271 0.9892 0.6535; H 0.2667 0.0518 0.7651; H 0.1884 0.0757 0.6301; H 0.1442 0.7684 0.4773; H 0.9988 0.8466 0.4501; H 0.9563 0.6716 0.4667; H 0.5988 0.2237 0.9053; H 0.5539 0.2454 0.7676; H 0.4622 0.3068 0.8571; H 0.7495 0.4449 0.0867; H 0.6242 0.5391 0.0427; H 0.8246 0.6211 0.0776; H 0.2262 0.5972 0.6511; H 0.2880 0.4998 0.7445; H 0.3180 0.4747 0.6137; H 0.3862 0.8471 0.8078; H 0.5863 0.8918 0.8852; H 0.4495 0.7614 0.9107; H 0.1089 0.0080 0.9658; H 0.2218 0.9271 0.9030; H 0.1695 0.8706 0.0128; H 0.6799 0.3697 0.5109; H 0.5220 0.4006 0.5423; H 0.6338 0.3124 0.6225; H 0.0069 0.6132 0.8947; H 0.1300 0.6760 0.8249; H 0.9445 0.5546 0.6379; H 0.8997 0.4332 0.7142; H 0.7376 0.9624 0.7821; H 0.1423 0.7801 0.6719; H 0.8100 0.4351 0.9085; H 0.5070 0.7269 0.6858"}, "gas": {"In2(C4H10N2O2)(iPr)4": {"search": "The learned potential OrbMol-v2 relaxed 64 shaken starts, with any groups turned, and no other isomer tried. DFT relaxed the shape that it has in the crystal's start, and the potential's lowest. The first ended lower, by 2.3 kJ/mol.", "ligand_atoms_at_bonding_distance": "In has 2 C and 1 N and 1 O (×2)", "dipole_D": 3.39, "structure_Å": "In -0.910 -1.568 -0.952; In 1.087 1.529 0.821; O -0.953 0.573 -1.249; O 0.758 -0.530 1.393; N -0.563 -1.085 1.309; N -1.055 1.443 -0.112; C 1.258 -1.729 -3.148; C 1.286 -3.707 -1.567; C -3.145 -3.767 -0.936; C -3.764 -1.640 -2.160; C 1.117 4.216 2.437; C 1.505 2.140 3.832; C 2.805 2.803 -1.460; C 3.715 0.629 -0.532; C -0.529 -2.291 2.153; C -1.494 2.738 -0.656; C -1.554 -0.120 1.842; C -2.067 0.921 0.837; C 1.047 -2.204 -1.710; C -3.019 -2.243 -0.968; C 0.756 2.744 2.643; C 2.460 1.428 -0.885; H 1.097 -0.645 -3.258; H 0.578 -2.240 -3.850; H 2.290 -1.948 -3.486; H 2.303 -3.978 -1.911; H 0.576 -4.296 -2.173; H 1.194 -4.051 -0.524; H -4.206 -4.082 -0.912; H -2.650 -4.215 -0.058; H -2.696 -4.227 -1.833; H -4.840 -1.902 -2.134; H -3.367 -2.023 -3.116; H -3.685 -0.542 -2.190; H 0.913 4.810 3.349; H 0.552 4.679 1.611; H 2.189 4.339 2.208; H 1.281 2.689 4.767; H 2.598 2.194 3.685; H 1.249 1.081 3.992; H 3.456 2.704 -2.350; H 3.351 3.427 -0.732; H 1.910 3.364 -1.773; H 4.350 0.480 -1.428; H 3.476 -0.366 -0.126; H 4.336 1.153 0.215; H 0.277 -2.940 1.786; H -1.494 -2.816 2.084; H -0.316 -2.016 3.201; H -2.488 2.636 -1.126; H -0.771 3.049 -1.421; H -1.529 3.485 0.153; H -1.085 0.364 2.719; H -2.430 -0.688 2.198; H -2.896 0.517 0.226; H -2.461 1.770 1.422; H 1.735 -1.663 -1.039; H -3.450 -1.831 -0.035; H -0.332 2.668 2.833; H 1.863 0.867 -1.623"}}}, "doubts": ["In is larger than Ga, and has few and small ligands here, so the real compound may well form bridges, and be far less volatile."], "run_times": ["r²SCAN single point on a molecule, to choose its spin, in VASP (60 atoms): 74 s on 16 vCPUs (AMD EPYC).", "rev-vdW-DF2 relaxation of a crystal and its cell in VASP (120 atoms): 1,450 s on 16 vCPUs (AMD EPYC).", "single points on a crystal, up to r²SCAN+rVV10, in VASP (120 atoms): 1,222 s on 16 vCPUs (AMD EPYC).", "single points on a crystal, up to PBE0, in VASP (120 atoms): 6,199 s on 32 vCPUs (Intel Xeon).", "rev-vdW-DF2 single point on a molecule in its crystal's shape, in VASP (60 atoms): 136 s on 16 vCPUs (AMD EPYC).", "a search of a molecule's shapes, with the learned potential OrbMol-v2 (60 atoms): 401 s on 8 vCPUs (AMD EPYC).", "rev-vdW-DF2 relaxation of a molecule in VASP, 2 runs (60 atoms): 734 to 1,033 s each on 16 vCPUs (AMD EPYC).", "single points on a molecule, up to r²SCAN+rVV10, in VASP (60 atoms): 707 s on 16 vCPUs (AMD EPYC).", "single points on a molecule, up to PBE0, in VASP (60 atoms): 1,225 s on 16 vCPUs (AMD EPYC)."]}